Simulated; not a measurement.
{"formula": "HgIn2S4", "space_group": "Fd-3m", "property": "the band gap in LAK, TASK, mTASK or HLE17, semilocal stand-ins for a hybrid", "method": {"name": "a meta-GGA made for gaps, starting from the crystal as relaxed in r²SCAN", "program": "VASP 6.6.1", "settings": {"functional": "mTASK"}, "run_in": "mTASK", "in_general": "Each meta-GGA is self-consistent on the ground state's structure and magnetic order, without spin–orbit coupling. In our tests against measured gaps, mean errors for s–p semiconductors and wide-gap insulators were: TASK +0.1 and −0.5 eV, mTASK +0.4 and +0.5, LAK −0.2 and −2.4, HLE17 −0.3 and −1.7, and r²SCAN −0.6 and −2.5. All were low for oxides with empty d shells, and TASK averaged −0.7 in oxides and fluorides. VASP gives the levels, and our own scripts find the band edges. Any check in GPAW calls Libxc through a wrapper of our own for LAK and HLE17, and makes some of its PAW files afresh."}, "values": {"band_gap_in_mTASK_in_eV": 1.68, "excess_of_the_least_direct_gap_over_the_band_gap_in_mTASK_in_eV": 0.2}, "structure": {"origin_choice": 2, "cell": {"a": 10.943}, "sites": [["Hg", "8a", 0.125, 0.125, 0.125], ["In", "16d", 0.5, 0.5, 0.5], ["S", "32e", 0.2601, 0.2601, 0.2601]], "relaxed_in": "r²SCAN", "starting_structure": "a measured one from the Crystallography Open Database"}, "notes_on_the_results": {"notes": ["Band gap in mTASK, by VASP, on the structure that r²SCAN gave: 1.68 eV, indirect, from a point near k = (0.5, 0.5, 0) to Γ. The least direct gap is 1.88 eV, at Γ. Here k is in the reciprocal axes of the conventional cell.", "Band gap in r²SCAN itself, by our DFT code in the ground state: 0.93 eV, indirect, from a point near k = (0.56, 0.56, 0) to Γ."]}, "run_times": {"this_calculation": ["VASP, mTASK ground state and band-edge search (14 atoms, 4×4×4 k-mesh): 12 min on 16 vCPUs (AMD EPYC)."]}}